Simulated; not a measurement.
{"formula": "AgCrSnS4", "space_group": "Imma", "property": "surface energy and band edges", "of": {"face": "(1 1 0)", "termination": "half a plane of Ag, with S at 1.13 Å beneath it as cut"}, "method": {"name": "r²SCAN on a slab, with HSE06 for the band edges that are marked so", "program": "dft", "known_error": "Magnets with a gap are untested, and on ten faces of other crystals ionisation energies were on average 0.8 eV too low in r²SCAN and 0.4 eV off in HSE06, and up to 1.7 and 1.1 too low."}, "notes": ["The slab was started in the crystal's magnetic order, and no other was tried at the face.", "The band edges are the crystal's own, and leave out the face's states in the gap.", "The moments are sizes, for each element's outermost atoms, however deep those lie. Each is within a sphere whose radius is about 0.4 of its atom's shortest bond, so a change in that bond at the face changes the value by that alone.", "The cut leaves half of one plane on each side, and a face that ends in a whole plane can have very different values.", "The cut breaks 3.6 Ag–S (2.46 to 2.52 Å), 3.6 Cr–S (2.44 Å) and 3.6 Sn–S (2.58 Å) bonds per nm², for the two new faces together.", "The slab's atoms weren't shaken in DFT, so any distortion that orders the orbitals at the face may have been missed. In our tests with a U on six faces whose ions have a choice of orbitals, shaking lowered two surface energies, by 12 and 23%.", "The slab is bare and stoichiometric. A learned potential (PET-OMat) chose its cut and starting positions, from which r²SCAN relaxed it, with its middle held. A reconstruction may have been missed.", "The values leave out spin–orbit coupling.", "The remaining notes are on the crystal's structure and ground state.", "r²SCAN can choose the wrong magnetic order, or give one to a crystal that really has none."], "caution": "Some of these results are doubtful; see the notes after them.", "structure": {"cell": {"a": 7.307, "b": 7.547, "c": 10.439}, "sites": [["Ag", "4e", 0, 0.25, 0.6419], ["Cr", "4c", 0.25, 0.25, 0.25], ["Sn", "4a", 0, 0, 0], ["S", "8h", 0, 0.0354, 0.2434], ["S", "8i", 0.2403, 0.25, 0.0166]], "relaxed_in": "r²SCAN", "starting_structure": "a calculated one from the Materials Project", "slab": {"atoms": 84, "thickness_A": 15.7, "surface_cell": {"a": 10.44, "b": 10.5, "gamma": 90.0}}}, "values": {"surface_energy_J_per_m2": 0.53, "ionisation_energy_eV": 5.84, "electron_affinity_eV": 4.92, "ionisation_energy_hse06_eV": 6.22, "electron_affinity_hse06_eV": 4.83, "gap_at_face_eV": 0.66, "filled_surface_states_above_valence_top_eV": 0.26, "tensile_surface_stress_averaged_over_directions_N_per_m": 1.0, "outer_atoms_move_out_from_slab_middle_A": {"Ag": -0.93}, "moment_within_spheres_of_topmost_atoms_μB": {"Cr": 2.67}, "their_moment_within_spheres_in_the_crystal_μB": {"Cr": 2.76}}, "ground_state": {"method": "r²SCAN", "program": "dft", "energy_above_hull_meV_per_atom": 0, "magnetic_order": "antiferromagnetic"}, "notes_on_the_results": {"notes": ["Those differ slightly, which adds to the error of any difference between the runs, and can by itself fail a check.", "Relaxing moves Ag atoms by up to 2.0 Å, so the values are of a face that has rearranged, and may no longer end as it was cut.", "The remaining notes are on the crystal's structure and ground state.", "Without a U, the gap in r²SCAN of a compound with moments on an open d shell can be several times too narrow."]}, "run_times": {"this_property": ["The learned potential PET-OMat, first guess at the structure, which DFT may not use (28 atoms): 9 s on 4 vCPUs (Intel Xeon).", "The learned potential PET-OMat, screening and relaxations of candidate slabs, 4 runs: from 56 s (at most 96 atoms, 1 face) to 8.9 min (at most 197 atoms, 5 faces) on 16 vCPUs, summing to 14 min.", "r²SCAN single point, 29 runs (spin-polarised): from 18 s (28 atoms, 63 k-points) to 16 min (112 atoms, 32 k-points, cell with vacuum) on 16 vCPUs, summing to 1.8 h.", "r²SCAN single point (28 atoms, 9 k-points, spin-polarised, cell with vacuum): 88 s on 4 vCPUs (Intel Xeon).", "r²SCAN relaxation in a fixed cell, 13 runs (spin-polarised, cell with vacuum): from 58 s (28 atoms, 12 k-points, 5 steps) to 12 min (56 atoms, 9 k-points, 14 steps) on 16 vCPUs, summing to 53 min.", "HSE06 single point with band energies (28 atoms, 18 k-points, bands at 1 k-point, spin-polarised): 58 s on 32 vCPUs (Intel Xeon).", "PBEsol+U single point (28 atoms, 4 k-points, spin-polarised): 14 s on 4 vCPUs (AMD EPYC).", "HSE06 single point (28 atoms, 18 k-points, spin-polarised): 3.2 min on 32 vCPUs (AMD EPYC).", "r²SCAN single point with band energies (28 atoms, 18 k-points, bands at 1 k-point, spin-polarised): 38 s on 4 vCPUs (Intel Xeon).", "r²SCAN single point with band energies, 3 runs (spin-polarised): from 21 s (28 atoms, 32 k-points, bands at 1 k-point) to 8.3 min (84 atoms, 9 k-points, bands at 14 k-points, cell with vacuum) on 16 vCPUs (Intel Xeon), summing to 13 min.", "HSE06 single point, 5 runs (spin-polarised, cell with vacuum): from 3.9 min (28 atoms, 9 k-points) to 37 min (56 atoms, 6 k-points) on 16 vCPUs (Intel Xeon), summing to 99 min.", "Together these used 78 vCPU-hours.", "These runs were for 6 cuts of its faces together."]}}